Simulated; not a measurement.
{"material": "amorphous Ga₂Hf₂O₇ on GaN", "family": "amorphous insulators on GaN and silicon carbide", "design": {"channel": "GaN", "host": "Hf", "guest": "Ga", "share": 0.5, "nitrogen": 0}, "what": "one periodic stack of amorphous Ga₂Hf₂O₇ and GaN(0001), with two interfaces", "formula": "Ga140Hf20H18N120O79", "method": "Quenched from the melt with the learned potential PET-MAD, and partly relaxed in r²SCAN with the channel's inner planes held. The barriers use this stack's line-up, HSE06 edges for the channel, and dielectric-dependent PBE0 edges for the vibrating glass. The channel is two mirrored halves, whose backs are capped with hydrogen and face each other across a gap.", "check_against_measurements": {"summary": "Barriers for holes were compared with 18 photoemission values from three groups, mostly of simple oxides on GaN. A change of insulator within one group's values was 0.63 eV off, against 1.03 eV for predicting no change, but among the metal oxides alone it was hardly better than predicting no change. Barriers for electrons failed the same check (1.6 eV off, no better than no change), and oxynitrides, the interface's own dipole and the other properties are unchecked.", "properties": {"barrier for holes": {"bar": "missed, with an error in a change of 0.63 eV, where 0.5 was allowed and predicting no change gives 1.03", "least_change_taken_as_resolved": "0.65 eV"}}, "failed": {"barrier for electrons": "an error in a change of 1.63 eV, against a bar of 0.50 and 1.60 for predicting no change"}}, "known_limit": "Against 12 measured cases on GaN and SiC, ten of this method's conduction edges were within about 0.8 eV, as often high as low. MgO's was about 3 eV too low, and that of an oxide of Al and Ti 1.5 eV too high. So a change in the barrier for electrons between insulators was no better than predicting none.", "caveats": ["By our own rule, a cell is partly crystallised if its cations' strongest Bragg peak is over half a perfect crystal's. Glassy ones have 0.15 to 0.4 of it, and some lie between.", "The hybrid's gaps of these glasses can miss those of real films by about 2 eV either way. Silica's is 9.9 eV against a measured 8.9 (Afanas'ev and Stesmans, 2000), and MgO's barriers on GaN are 2.3 eV for holes and 0.1 for electrons, against a measured 1.2 and 2.8 (Supardan and colleagues, 2019)."], "against_photoemission": "This very pair wasn't compared. In the check's Ga₂O₃ on GaN, the insulator's conduction edge over the channel's valence edge is 0.38 eV below one group's measured value, and the barrier for holes is within 0.1 eV of one group's measured value. In the check's HfO₂ on GaN, the barrier for holes is 0.31 eV above the median of 2 series of measurements (whose values span 1.3 eV). This design may miss by another amount.", "quench_ps": 13.8, "partly_crystallised": false, "strongest_bragg_peak_of_the_cations": 0.237, "barriers_ev": {"electrons": 1.429, "holes": 1.015}, "r2scan_gap_at_one_k_point_ev": 2.067, "largest_force_left_ev_angstrom": 0.04, "structure_from_learned_potential": {"lattice_angstrom": [[9.567, 5.524, 0.0], [-9.567, 5.524, 0.0], [0.0, 0.0, 46.301]], "sites_fractional": [["Ga", 0.9971, 0.5018, 0.607], ["Ga", 0.164, 0.8348, 0.6056], ["Ga", 0.9943, 0.0004, 0.6042], ["Ga", 0.1637, 0.3389, 0.6057], ["Ga", 0.3329, 0.6678, 0.6088], ["Ga", 0.33, 0.1688, 0.6044], ["Ga", 0.4967, 0.5029, 0.6066], ["Ga", 0.6607, 0.8333, 0.6039], ["Ga", 0.4949, 0.9989, 0.6059], ["Ga", 0.661, 0.3306, 0.6082], ["Ga", 0.8318, 0.6653, 0.6075], ["Ga", 0.832, 0.1721, 0.6055], ["N", 0.1654, 0.6674, 0.5934], ["N", 0.328, 0.001, 0.5913], ["N", 0.1617, 0.1686, 0.5919], ["N", 0.3317, 0.5018, 0.5923], ["N", 0.4945, 0.8331, 0.5916], ["N", 0.4971, 0.3357, 0.5926], ["N", 0.6675, 0.6679, 0.5925], ["N", 0.8288, 0.0025, 0.5918], ["N", 0.663, 0.1671, 0.5928], ["N", 0.8296, 0.4987, 0.5929], ["N", 0.9951, 0.8328, 0.5927], ["N", 0.9971, 0.3376, 0.5919], ["Ga", 0.1671, 0.6664, 0.5507], ["Ga", 0.3327, 1.0, 0.5497], ["Ga", 0.1664, 0.1674, 0.5498], ["Ga", 0.3336, 0.5007, 0.5503], ["Ga", 0.4984, 0.8329, 0.5499], ["Ga", 0.5003, 0.3342, 0.5503], ["Ga", 0.6672, 0.6664, 0.5502], ["Ga", 0.8325, 0.0005, 0.5496], ["Ga", 0.666, 0.167, 0.5504], ["Ga", 0.8328, 0.4995, 0.5506], ["Ga", 0.999, 0.8325, 0.55], ["Ga", 0.9998, 0.3342, 0.5499], ["N", 0.0, 0.5, 0.5361], ["N", 0.1667, 0.8333, 0.5361], ["N", 0.0, 0.0, 0.5361], ["N", 0.1667, 0.3333, 0.5361], ["N", 0.3333, 0.6667, 0.5361], ["N", 0.3333, 0.1667, 0.5361], ["N", 0.5, 0.5, 0.5361], ["N", 0.6667, 0.8333, 0.5361], ["N", 0.5, 0.0, 0.5361], ["N", 0.6667, 0.3333, 0.5361], ["N", 0.8333, 0.6667, 0.5361], ["N", 0.8333, 0.1667, 0.5361], ["Ga", 0.0, 0.5, 0.4938], ["Ga", 0.1667, 0.8333, 0.4938], ["Ga", 0.0, 0.0, 0.4938], ["Ga", 0.1667, 0.3333, 0.4938], ["Ga", 0.3333, 0.6667, 0.4938], ["Ga", 0.3333, 0.1667, 0.4938], ["Ga", 0.5, 0.5, 0.4938], ["Ga", 0.6667, 0.8333, 0.4938], ["Ga", 0.5, 0.0, 0.4938], ["Ga", 0.6667, 0.3333, 0.4938], ["Ga", 0.8333, 0.6667, 0.4938], ["Ga", 0.8333, 0.1667, 0.4938], ["N", 0.1667, 0.6667, 0.48], ["N", 0.3333, 1.0, 0.48], ["N", 0.1667, 0.1667, 0.48], ["N", 0.3333, 0.5, 0.48], ["N", 0.5, 0.8333, 0.48], ["N", 0.5, 0.3333, 0.48], ["N", 0.6667, 0.6667, 0.48], ["N", 0.8333, 1.0, 0.48], ["N", 0.6667, 0.1667, 0.48], ["N", 0.8333, 0.5, 0.48], ["N", 0.0, 0.8333, 0.48], ["N", 1.0, 0.3333, 0.48], ["Ga", 0.1667, 0.6667, 0.4377], ["Ga", 0.3333, 1.0, 0.4377], ["Ga", 0.1667, 0.1667, 0.4377], ["Ga", 0.3333, 0.5, 0.4377], ["Ga", 0.5, 0.8333, 0.4377], ["Ga", 0.5, 0.3333, 0.4377], ["Ga", 0.6667, 0.6667, 0.4377], ["Ga", 0.8333, 1.0, 0.4377], ["Ga", 0.6667, 0.1667, 0.4377], ["Ga", 0.8333, 0.5, 0.4377], ["Ga", 0.0, 0.8333, 0.4377], ["Ga", 1.0, 0.3333, 0.4377], ["N", 0.0, 0.5, 0.4239], ["N", 0.1667, 0.8333, 0.4239], ["N", 0.0, 0.0, 0.4239], ["N", 0.1667, 0.3333, 0.4239], ["N", 0.3333, 0.6667, 0.4239], ["N", 0.3333, 0.1667, 0.4239], ["N", 0.5, 0.5, 0.4239], ["N", 0.6667, 0.8333, 0.4239], ["N", 0.5, 0.0, 0.4239], ["N", 0.6667, 0.3333, 0.4239], ["N", 0.8333, 0.6667, 0.4239], ["N", 0.8333, 0.1667, 0.4239], ["Ga", 0.0, 0.5, 0.3816], ["Ga", 0.1667, 0.8333, 0.3816], ["Ga", 0.0, 0.0, 0.3816], ["Ga", 0.1667, 0.3333, 0.3816], ["Ga", 0.3333, 0.6667, 0.3816], ["Ga", 0.3333, 0.1667, 0.3816], ["Ga", 0.5, 0.5, 0.3816], ["Ga", 0.6667, 0.8333, 0.3816], ["Ga", 0.5, 0.0, 0.3816], ["Ga", 0.6667, 0.3333, 0.3816], ["Ga", 0.8333, 0.6667, 0.3816], ["Ga", 0.8333, 0.1667, 0.3816], ["N", 0.1667, 0.6667, 0.3678], ["N", 0.3333, 1.0, 0.3678], ["N", 0.1667, 0.1667, 0.3678], ["N", 0.3333, 0.5, 0.3678], ["N", 0.5, 0.8333, 0.3678], ["N", 0.5, 0.3333, 0.3678], ["N", 0.6667, 0.6667, 0.3678], ["N", 0.8333, 1.0, 0.3678], ["N", 0.6667, 0.1667, 0.3678], ["N", 0.8333, 0.5, 0.3678], ["N", 0.0, 0.8333, 0.3678], ["N", 1.0, 0.3333, 0.3678], ["H", 0.3333, 1.0, 0.3458], ["H", 0.1667, 0.1667, 0.3458], ["H", 0.3333, 0.5, 0.3458], ["H", 0.5, 0.8333, 0.3458], ["H", 0.6667, 0.6667, 0.3458], ["H", 0.6667, 0.1667, 0.3458], ["H", 0.8333, 0.5, 0.3458], ["H", 0.0, 0.8333, 0.3458], ["H", 1.0, 0.3333, 0.3458], ["Ga", 0.995, 0.4906, 0.9976], ["Ga", 0.1691, 0.8268, 0.9964], ["Ga", 0.9985, 0.9911, 0.0032], ["Ga", 0.1633, 0.3286, 0.0009], ["Ga", 0.3365, 0.6635, 0.9982], ["Ga", 0.3298, 0.1616, 0.0], ["Ga", 0.4984, 0.4959, 0.0021], ["Ga", 0.6727, 0.8328, 0.002], ["Ga", 0.4964, 0.9914, 0.9998], ["Ga", 0.6622, 0.3253, 0.0037], ["Ga", 0.8315, 0.6589, 1.0], ["Ga", 0.8353, 0.1623, 0.001], ["N", 0.1662, 0.6587, 0.0114], ["N", 0.3299, 0.993, 0.013], ["N", 0.1641, 0.1616, 0.015], ["N", 0.3322, 0.4979, 0.0134], ["N", 0.501, 0.8283, 0.0135], ["N", 0.4953, 0.3284, 0.015], ["N", 0.668, 0.6622, 0.0147], ["N", 0.835, 0.9967, 0.0156], ["N", 0.663, 0.1578, 0.014], ["N", 0.8321, 0.4937, 0.0138], ["N", 0.0015, 0.822, 0.0133], ["N", 0.9992, 0.3324, 0.0144], ["Ga", 0.1665, 0.6655, 0.0547], ["Ga", 0.3322, 0.9986, 0.0554], ["Ga", 0.1668, 0.1665, 0.0565], ["Ga", 0.3329, 0.5003, 0.056], ["Ga", 0.4998, 0.8326, 0.0559], ["Ga", 0.4986, 0.3324, 0.0568], ["Ga", 0.6675, 0.6662, 0.0565], ["Ga", 0.8337, 0.0, 0.057], ["Ga", 0.6661, 0.1647, 0.0563], ["Ga", 0.8344, 0.4999, 0.0561], ["Ga", 0.0009, 0.8311, 0.0558], ["Ga", 0.0, 0.334, 0.0561], ["N", 0.0, 0.5, 0.0699], ["N", 0.1667, 0.8333, 0.0699], ["N", 0.0, 0.0, 0.0699], ["N", 0.1667, 0.3333, 0.0699], ["N", 0.3333, 0.6667, 0.0699], ["N", 0.3333, 0.1667, 0.0699], ["N", 0.5, 0.5, 0.0699], ["N", 0.6667, 0.8333, 0.0699], ["N", 0.5, 0.0, 0.0699], ["N", 0.6667, 0.3333, 0.0699], ["N", 0.8333, 0.6667, 0.0699], ["N", 0.8333, 0.1667, 0.0699], ["Ga", 0.0, 0.5, 0.1122], ["Ga", 0.1667, 0.8333, 0.1122], ["Ga", 0.0, 0.0, 0.1122], ["Ga", 0.1667, 0.3333, 0.1122], ["Ga", 0.3333, 0.6667, 0.1122], ["Ga", 0.3333, 0.1667, 0.1122], ["Ga", 0.5, 0.5, 0.1122], ["Ga", 0.6667, 0.8333, 0.1122], ["Ga", 0.5, 0.0, 0.1122], ["Ga", 0.6667, 0.3333, 0.1122], ["Ga", 0.8333, 0.6667, 0.1122], ["Ga", 0.8333, 0.1667, 0.1122], ["N", 0.1667, 0.6667, 0.126], ["N", 0.3333, 1.0, 0.126], ["N", 0.1667, 0.1667, 0.126], ["N", 0.3333, 0.5, 0.126], ["N", 0.5, 0.8333, 0.126], ["N", 0.5, 0.3333, 0.126], ["N", 0.6667, 0.6667, 0.126], ["N", 0.8333, 1.0, 0.126], ["N", 0.6667, 0.1667, 0.126], ["N", 0.8333, 0.5, 0.126], ["N", 0.0, 0.8333, 0.126], ["N", 1.0, 0.3333, 0.126], ["Ga", 0.1667, 0.6667, 0.1683], ["Ga", 0.3333, 1.0, 0.1683], ["Ga", 0.1667, 0.1667, 0.1683], ["Ga", 0.3333, 0.5, 0.1683], ["Ga", 0.5, 0.8333, 0.1683], ["Ga", 0.5, 0.3333, 0.1683], ["Ga", 0.6667, 0.6667, 0.1683], ["Ga", 0.8333, 1.0, 0.1683], ["Ga", 0.6667, 0.1667, 0.1683], ["Ga", 0.8333, 0.5, 0.1683], ["Ga", 0.0, 0.8333, 0.1683], ["Ga", 1.0, 0.3333, 0.1683], ["N", 0.0, 0.5, 0.1821], ["N", 0.1667, 0.8333, 0.1821], ["N", 0.0, 0.0, 0.1821], ["N", 0.1667, 0.3333, 0.1821], ["N", 0.3333, 0.6667, 0.1821], ["N", 0.3333, 0.1667, 0.1821], ["N", 0.5, 0.5, 0.1821], ["N", 0.6667, 0.8333, 0.1821], ["N", 0.5, 0.0, 0.1821], ["N", 0.6667, 0.3333, 0.1821], ["N", 0.8333, 0.6667, 0.1821], ["N", 0.8333, 0.1667, 0.1821], ["Ga", 0.0, 0.5, 0.2244], ["Ga", 0.1667, 0.8333, 0.2244], ["Ga", 0.0, 0.0, 0.2244], ["Ga", 0.1667, 0.3333, 0.2244], ["Ga", 0.3333, 0.6667, 0.2244], ["Ga", 0.3333, 0.1667, 0.2244], ["Ga", 0.5, 0.5, 0.2244], ["Ga", 0.6667, 0.8333, 0.2244], ["Ga", 0.5, 0.0, 0.2244], ["Ga", 0.6667, 0.3333, 0.2244], ["Ga", 0.8333, 0.6667, 0.2244], ["Ga", 0.8333, 0.1667, 0.2244], ["N", 0.1667, 0.6667, 0.2382], ["N", 0.3333, 1.0, 0.2382], ["N", 0.1667, 0.1667, 0.2382], ["N", 0.3333, 0.5, 0.2382], ["N", 0.5, 0.8333, 0.2382], ["N", 0.5, 0.3333, 0.2382], ["N", 0.6667, 0.6667, 0.2382], ["N", 0.8333, 1.0, 0.2382], ["N", 0.6667, 0.1667, 0.2382], ["N", 0.8333, 0.5, 0.2382], ["N", 0.0, 0.8333, 0.2382], ["N", 1.0, 0.3333, 0.2382], ["H", 0.3333, 1.0, 0.2602], ["H", 0.1667, 0.1667, 0.2602], ["H", 0.3333, 0.5, 0.2602], ["H", 0.5, 0.8333, 0.2602], ["H", 0.6667, 0.6667, 0.2602], ["H", 0.6667, 0.1667, 0.2602], ["H", 0.8333, 0.5, 0.2602], ["H", 0.0, 0.8333, 0.2602], ["H", 1.0, 0.3333, 0.2602], ["O", 0.7347, 0.003, 0.7887], ["Ga", 0.8065, 0.9995, 0.6594], ["O", 0.8028, 0.564, 0.751], ["Ga", 0.2321, 0.8316, 0.781], ["O", 0.9801, 0.4635, 0.8395], ["O", 0.478, 0.817, 0.702], ["O", 0.0302, 0.0363, 0.8561], ["O", 0.7412, 0.4349, 0.8122], ["O", 0.0086, 0.5299, 0.7034], ["O", 0.7856, 0.1057, 0.8699], ["O", 0.346, 0.6612, 0.6476], ["O", 0.2282, 0.2077, 0.9044], ["O", 0.7463, 0.6, 0.8606], ["O", 0.1862, 0.6647, 0.9097], ["Hf", 0.0951, 0.4949, 0.8779], ["O", 0.8435, 0.1557, 0.9627], ["O", 0.4547, 0.1225, 0.9091], ["Hf", 0.4202, 0.93, 0.7269], ["O", 0.6575, 0.8454, 0.644], ["Ga", 0.9614, 0.5534, 0.741], ["O", 0.8199, 0.6355, 0.9585], ["O", 0.6294, 0.0236, 0.7374], ["O", 0.4055, 0.842, 0.7694], ["O", 0.6322, 0.3175, 0.9638], ["O", 0.014, 0.3276, 0.9067], ["Hf", 0.4148, 0.2633, 0.8905], ["Ga", 0.55, 0.9241, 0.796], ["O", 0.9325, 0.7371, 0.7053], ["O", 0.6165, 0.2654, 0.8609], ["Hf", 0.6927, 0.628, 0.7268], ["O", 0.8441, 0.176, 0.6462], ["O", 0.7233, 0.8101, 0.746], ["Ga", 0.6346, 0.2745, 0.7053], ["O", 0.5157, 0.5146, 0.9616], ["O", 0.4706, 0.8793, 0.9004], ["O", 0.8173, 0.9957, 0.6973], ["Hf", 0.1404, 0.167, 0.6651], ["O", 0.6004, 0.4275, 0.9099], ["O", 0.0843, 0.7306, 0.7543], ["Ga", 0.5555, 0.1541, 0.9424], ["O", 0.7945, 0.27, 0.6997], ["O", 0.522, 0.5335, 0.6464], ["O", 0.6938, 0.8236, 0.9625], ["O", 0.4284, 0.4521, 0.8768], ["O", 0.3005, 0.1558, 0.6448], ["O", 0.0638, 0.2512, 0.6959], ["Hf", 0.3353, 0.3872, 0.7802], ["Ga", 0.6577, 0.8797, 0.7156], ["Ga", 0.4021, 0.8176, 0.8624], ["O", 0.5888, 0.1166, 0.7976], ["O", 0.1485, 0.8347, 0.6461], ["Ga", 0.6546, 0.4943, 0.6608], ["O", 0.0158, 0.002, 0.7419], ["O", 0.1974, 0.2397, 0.8089], ["O", 0.1824, 0.0571, 0.6947], ["O", 0.4108, 0.5119, 0.8194], ["O", 0.001, 0.9683, 0.9636], ["O", 0.4709, 0.1039, 0.7009], ["Ga", 0.0647, 0.1849, 0.7324], ["O", 0.2303, 0.8437, 0.6987], ["Hf", 0.6129, 0.099, 0.8833], ["O", 0.3095, 0.1575, 0.9609], ["Hf", 0.451, 0.141, 0.8223], ["Hf", 0.014, 0.6756, 0.6728], ["O", 0.1549, 0.3146, 0.9619], ["Hf", 0.6465, 0.4096, 0.7753], ["O", 0.4601, 0.9958, 0.644], ["O", 0.9261, 0.5143, 0.8923], ["O", 0.9496, 0.9259, 0.7971], ["O", 0.5432, 0.5064, 0.7581], ["O", 0.1368, 0.3419, 0.8604], ["O", 0.2838, 0.974, 0.7506], ["Hf", 0.0111, 0.6458, 0.9283], ["Ga", 0.6119, 0.5756, 0.8848], ["O", 0.9609, 0.4723, 0.9567], ["Hf", 0.7919, 0.4556, 0.8531], ["Ga", 0.8603, 0.96, 0.7681], ["Hf", 0.1456, 0.1553, 0.9431], ["O", 0.9631, 0.7834, 0.9139], ["O", 0.9477, 0.0449, 0.9158], ["Ga", 0.3411, 0.8104, 0.9339], ["O", 0.1451, 0.3301, 0.6452], ["O", 0.2602, 0.9805, 0.81], ["Ga", 0.3022, 0.3658, 0.8441], ["O", 0.8376, 0.6426, 0.6488], ["O", 0.2362, 0.3021, 0.7457], ["Hf", 0.1117, 0.0404, 0.819], ["O", 0.3444, 0.2091, 0.8498], ["O", 0.6487, 0.7106, 0.9126], ["O", 0.4761, 0.9814, 0.9593], ["O", 0.4528, 0.2873, 0.7939], ["Hf", 0.107, 0.9005, 0.7261], ["O", 0.9943, 0.5032, 0.648], ["O", 0.2072, 0.4819, 0.7906], ["Hf", 0.9586, 0.3417, 0.676], ["Ga", 0.324, 0.6254, 0.8167], ["Hf", 0.9814, 0.1545, 0.8788], ["Ga", 0.0498, 0.4983, 0.8], ["Hf", 0.7542, 0.1754, 0.7638], ["O", 0.6467, 0.3362, 0.6473], ["Ga", 0.5357, 0.6794, 0.9451], ["O", 0.6473, 0.274, 0.7474], ["O", 0.4502, 0.9994, 0.8529], ["O", 0.9772, 0.0126, 0.6451], ["Hf", 0.8549, 0.8548, 0.9327], ["O", 0.6094, 0.6843, 0.6953], ["O", 0.4809, 0.8008, 0.8262], ["Ga", 0.652, 0.4781, 0.9467], ["O", 0.3817, 0.6893, 0.9567], ["O", 0.1805, 0.6875, 0.8079], ["O", 0.9222, 0.1609, 0.7561], ["O", 0.7155, 0.2085, 0.9194], ["Ga", 0.5038, 0.6952, 0.6653], ["O", 0.1771, 0.789, 0.9564], ["O", 0.2784, 0.6319, 0.8579], ["Ga", 0.895, 0.2948, 0.9374], ["O", 0.9229, 0.4143, 0.7702], ["O", 0.646, 0.4496, 0.7], ["Hf", 0.3235, 0.005, 0.6679]]}, "structure_after_r2scan": {"lattice_angstrom": [[9.567, 5.524, 0.0], [-9.567, 5.524, 0.0], [0.0, 0.0, 46.301]], "sites_fractional": [["Ga", 0.0009, 0.5041, 0.6065], ["Ga", 0.1687, 0.8375, 0.6058], ["Ga", 0.9986, 0.0031, 0.6041], ["Ga", 0.167, 0.3404, 0.6054], ["Ga", 0.3379, 0.6702, 0.6092], ["Ga", 0.3339, 0.1713, 0.604], ["Ga", 0.5006, 0.5052, 0.607], ["Ga", 0.6647, 0.8358, 0.6042], ["Ga", 0.4995, 0.0014, 0.6055], ["Ga", 0.6645, 0.3336, 0.6078], ["Ga", 0.8354, 0.6675, 0.6072], ["Ga", 0.8358, 0.1749, 0.6056], ["N", 0.17, 0.6702, 0.5935], ["N", 0.3318, 0.0032, 0.5913], ["N", 0.1653, 0.1706, 0.5916], ["N", 0.3353, 0.5041, 0.5925], ["N", 0.4986, 0.8351, 0.5916], ["N", 0.5005, 0.3384, 0.5923], ["N", 0.6711, 0.6706, 0.5925], ["N", 0.8327, 0.005, 0.5918], ["N", 0.6672, 0.1699, 0.5926], ["N", 0.8334, 0.5013, 0.5926], ["N", 0.9994, 0.8352, 0.5928], ["N", 0.0008, 0.3397, 0.5917], ["Ga", 0.1679, 0.6669, 0.5508], ["Ga", 0.333, 0.0001, 0.5496], ["Ga", 0.1668, 0.1677, 0.5496], ["Ga", 0.3342, 0.5011, 0.5505], ["Ga", 0.4988, 0.833, 0.55], ["Ga", 0.5007, 0.3347, 0.5503], ["Ga", 0.6675, 0.6667, 0.5503], ["Ga", 0.8328, 0.0008, 0.5497], ["Ga", 0.6666, 0.1674, 0.5504], ["Ga", 0.8332, 0.4998, 0.5505], ["Ga", 0.9996, 0.8328, 0.5502], ["Ga", 0.0002, 0.3345, 0.5498], ["N", 0.0, 0.5, 0.5361], ["N", 0.1667, 0.8333, 0.5361], ["N", 0.0, 0.0, 0.5361], ["N", 0.1667, 0.3333, 0.5361], ["N", 0.3333, 0.6667, 0.5361], ["N", 0.3333, 0.1667, 0.5361], ["N", 0.5, 0.5, 0.5361], ["N", 0.6667, 0.8333, 0.5361], ["N", 0.5, 0.0, 0.5361], ["N", 0.6667, 0.3333, 0.5361], ["N", 0.8333, 0.6667, 0.5361], ["N", 0.8333, 0.1667, 0.5361], ["Ga", 0.0, 0.5, 0.4938], ["Ga", 0.1667, 0.8333, 0.4938], ["Ga", 0.0, 0.0, 0.4938], ["Ga", 0.1667, 0.3333, 0.4938], ["Ga", 0.3333, 0.6667, 0.4938], ["Ga", 0.3333, 0.1667, 0.4938], ["Ga", 0.5, 0.5, 0.4938], ["Ga", 0.6667, 0.8333, 0.4938], ["Ga", 0.5, 0.0, 0.4938], ["Ga", 0.6667, 0.3333, 0.4938], ["Ga", 0.8333, 0.6667, 0.4938], ["Ga", 0.8333, 0.1667, 0.4938], ["N", 0.1667, 0.6667, 0.48], ["N", 0.3333, 1.0, 0.48], ["N", 0.1667, 0.1667, 0.48], ["N", 0.3333, 0.5, 0.48], ["N", 0.5, 0.8333, 0.48], ["N", 0.5, 0.3333, 0.48], ["N", 0.6667, 0.6667, 0.48], ["N", 0.8333, 1.0, 0.48], ["N", 0.6667, 0.1667, 0.48], ["N", 0.8333, 0.5, 0.48], ["N", 0.0, 0.8333, 0.48], ["N", 1.0, 0.3333, 0.48], ["Ga", 0.1667, 0.6667, 0.4377], ["Ga", 0.3333, 1.0, 0.4377], ["Ga", 0.1667, 0.1667, 0.4377], ["Ga", 0.3333, 0.5, 0.4377], ["Ga", 0.5, 0.8333, 0.4377], ["Ga", 0.5, 0.3333, 0.4377], ["Ga", 0.6667, 0.6667, 0.4377], ["Ga", 0.8333, 1.0, 0.4377], ["Ga", 0.6667, 0.1667, 0.4377], ["Ga", 0.8333, 0.5, 0.4377], ["Ga", 0.0, 0.8333, 0.4377], ["Ga", 1.0, 0.3333, 0.4377], ["N", 0.0, 0.5, 0.4239], ["N", 0.1667, 0.8333, 0.4239], ["N", 0.0, 0.0, 0.4239], ["N", 0.1667, 0.3333, 0.4239], ["N", 0.3333, 0.6667, 0.4239], ["N", 0.3333, 0.1667, 0.4239], ["N", 0.5, 0.5, 0.4239], ["N", 0.6667, 0.8333, 0.4239], ["N", 0.5, 0.0, 0.4239], ["N", 0.6667, 0.3333, 0.4239], ["N", 0.8333, 0.6667, 0.4239], ["N", 0.8333, 0.1667, 0.4239], ["Ga", 0.0, 0.5, 0.3816], ["Ga", 0.1667, 0.8333, 0.3816], ["Ga", 0.0, 0.0, 0.3816], ["Ga", 0.1667, 0.3333, 0.3816], ["Ga", 0.3333, 0.6667, 0.3816], ["Ga", 0.3333, 0.1667, 0.3816], ["Ga", 0.5, 0.5, 0.3816], ["Ga", 0.6667, 0.8333, 0.3816], ["Ga", 0.5, 0.0, 0.3816], ["Ga", 0.6667, 0.3333, 0.3816], ["Ga", 0.8333, 0.6667, 0.3816], ["Ga", 0.8333, 0.1667, 0.3816], ["N", 0.1667, 0.6667, 0.3678], ["N", 0.3333, 1.0, 0.3678], ["N", 0.1667, 0.1667, 0.3678], ["N", 0.3333, 0.5, 0.3678], ["N", 0.5, 0.8333, 0.3678], ["N", 0.5, 0.3333, 0.3678], ["N", 0.6667, 0.6667, 0.3678], ["N", 0.8333, 1.0, 0.3678], ["N", 0.6667, 0.1667, 0.3678], ["N", 0.8333, 0.5, 0.3678], ["N", 0.0, 0.8333, 0.3678], ["N", 1.0, 0.3333, 0.3678], ["H", 0.3333, 1.0, 0.3458], ["H", 0.1667, 0.1667, 0.3458], ["H", 0.3333, 0.5, 0.3458], ["H", 0.5, 0.8333, 0.3458], ["H", 0.6667, 0.6667, 0.3458], ["H", 0.6667, 0.1667, 0.3458], ["H", 0.8333, 0.5, 0.3458], ["H", 0.0, 0.8333, 0.3458], ["H", 1.0, 0.3333, 0.3458], ["Ga", 0.9961, 0.4933, 0.9975], ["Ga", 0.1703, 0.8291, 0.9962], ["Ga", 0.999, 0.9926, 0.0031], ["Ga", 0.1645, 0.3322, 0.0008], ["Ga", 0.3375, 0.666, 0.9978], ["Ga", 0.3303, 0.1639, 0.9992], ["Ga", 0.4991, 0.4982, 0.0017], ["Ga", 0.6731, 0.8348, 0.0017], ["Ga", 0.4977, 0.9945, 0.9992], ["Ga", 0.6629, 0.3275, 0.0033], ["Ga", 0.8325, 0.6614, 0.9998], ["Ga", 0.8377, 0.1644, 0.0003], ["N", 0.1674, 0.661, 0.0113], ["N", 0.3312, 0.9959, 0.0127], ["N", 0.1649, 0.1639, 0.0146], ["N", 0.3338, 0.5008, 0.0134], ["N", 0.5016, 0.8311, 0.0132], ["N", 0.4957, 0.3302, 0.0146], ["N", 0.6688, 0.6643, 0.0146], ["N", 0.8357, 0.9986, 0.0154], ["N", 0.6652, 0.1603, 0.0135], ["N", 0.8328, 0.4957, 0.0137], ["N", 0.0026, 0.8241, 0.0133], ["N", 0.0001, 0.3349, 0.0144], ["Ga", 0.1666, 0.6657, 0.0546], ["Ga", 0.3324, 0.9991, 0.0552], ["Ga", 0.167, 0.1668, 0.0563], ["Ga", 0.3331, 0.5007, 0.0559], ["Ga", 0.4998, 0.833, 0.0558], ["Ga", 0.4984, 0.3326, 0.0565], ["Ga", 0.6675, 0.6665, 0.0564], ["Ga", 0.8337, 0.0003, 0.0569], ["Ga", 0.6663, 0.1649, 0.056], ["Ga", 0.8344, 0.5002, 0.056], ["Ga", 0.001, 0.8313, 0.0558], ["Ga", 0.0001, 0.3343, 0.056], ["N", 0.0, 0.5, 0.0699], ["N", 0.1667, 0.8333, 0.0699], ["N", 0.0, 0.0, 0.0699], ["N", 0.1667, 0.3333, 0.0699], ["N", 0.3333, 0.6667, 0.0699], ["N", 0.3333, 0.1667, 0.0699], ["N", 0.5, 0.5, 0.0699], ["N", 0.6667, 0.8333, 0.0699], ["N", 0.5, 0.0, 0.0699], ["N", 0.6667, 0.3333, 0.0699], ["N", 0.8333, 0.6667, 0.0699], ["N", 0.8333, 0.1667, 0.0699], ["Ga", 0.0, 0.5, 0.1122], ["Ga", 0.1667, 0.8333, 0.1122], ["Ga", 0.0, 0.0, 0.1122], ["Ga", 0.1667, 0.3333, 0.1122], ["Ga", 0.3333, 0.6667, 0.1122], ["Ga", 0.3333, 0.1667, 0.1122], ["Ga", 0.5, 0.5, 0.1122], ["Ga", 0.6667, 0.8333, 0.1122], ["Ga", 0.5, 0.0, 0.1122], ["Ga", 0.6667, 0.3333, 0.1122], ["Ga", 0.8333, 0.6667, 0.1122], ["Ga", 0.8333, 0.1667, 0.1122], ["N", 0.1667, 0.6667, 0.126], ["N", 0.3333, 1.0, 0.126], ["N", 0.1667, 0.1667, 0.126], ["N", 0.3333, 0.5, 0.126], ["N", 0.5, 0.8333, 0.126], ["N", 0.5, 0.3333, 0.126], ["N", 0.6667, 0.6667, 0.126], ["N", 0.8333, 1.0, 0.126], ["N", 0.6667, 0.1667, 0.126], ["N", 0.8333, 0.5, 0.126], ["N", 0.0, 0.8333, 0.126], ["N", 1.0, 0.3333, 0.126], ["Ga", 0.1667, 0.6667, 0.1683], ["Ga", 0.3333, 1.0, 0.1683], ["Ga", 0.1667, 0.1667, 0.1683], ["Ga", 0.3333, 0.5, 0.1683], ["Ga", 0.5, 0.8333, 0.1683], ["Ga", 0.5, 0.3333, 0.1683], ["Ga", 0.6667, 0.6667, 0.1683], ["Ga", 0.8333, 1.0, 0.1683], ["Ga", 0.6667, 0.1667, 0.1683], ["Ga", 0.8333, 0.5, 0.1683], ["Ga", 0.0, 0.8333, 0.1683], ["Ga", 1.0, 0.3333, 0.1683], ["N", 0.0, 0.5, 0.1821], ["N", 0.1667, 0.8333, 0.1821], ["N", 0.0, 0.0, 0.1821], ["N", 0.1667, 0.3333, 0.1821], ["N", 0.3333, 0.6667, 0.1821], ["N", 0.3333, 0.1667, 0.1821], ["N", 0.5, 0.5, 0.1821], ["N", 0.6667, 0.8333, 0.1821], ["N", 0.5, 0.0, 0.1821], ["N", 0.6667, 0.3333, 0.1821], ["N", 0.8333, 0.6667, 0.1821], ["N", 0.8333, 0.1667, 0.1821], ["Ga", 0.0, 0.5, 0.2244], ["Ga", 0.1667, 0.8333, 0.2244], ["Ga", 0.0, 0.0, 0.2244], ["Ga", 0.1667, 0.3333, 0.2244], ["Ga", 0.3333, 0.6667, 0.2244], ["Ga", 0.3333, 0.1667, 0.2244], ["Ga", 0.5, 0.5, 0.2244], ["Ga", 0.6667, 0.8333, 0.2244], ["Ga", 0.5, 0.0, 0.2244], ["Ga", 0.6667, 0.3333, 0.2244], ["Ga", 0.8333, 0.6667, 0.2244], ["Ga", 0.8333, 0.1667, 0.2244], ["N", 0.1667, 0.6667, 0.2382], ["N", 0.3333, 1.0, 0.2382], ["N", 0.1667, 0.1667, 0.2382], ["N", 0.3333, 0.5, 0.2382], ["N", 0.5, 0.8333, 0.2382], ["N", 0.5, 0.3333, 0.2382], ["N", 0.6667, 0.6667, 0.2382], ["N", 0.8333, 1.0, 0.2382], ["N", 0.6667, 0.1667, 0.2382], ["N", 0.8333, 0.5, 0.2382], ["N", 0.0, 0.8333, 0.2382], ["N", 1.0, 0.3333, 0.2382], ["H", 0.3333, 1.0, 0.2602], ["H", 0.1667, 0.1667, 0.2602], ["H", 0.3333, 0.5, 0.2602], ["H", 0.5, 0.8333, 0.2602], ["H", 0.6667, 0.6667, 0.2602], ["H", 0.6667, 0.1667, 0.2602], ["H", 0.8333, 0.5, 0.2602], ["H", 0.0, 0.8333, 0.2602], ["H", 1.0, 0.3333, 0.2602], ["O", 0.757, 0.016, 0.7887], ["Ga", 0.8176, 0.0078, 0.6593], ["O", 0.8272, 0.5755, 0.7501], ["Ga", 0.2561, 0.848, 0.7811], ["O", 0.0021, 0.4792, 0.8391], ["O", 0.5001, 0.8283, 0.7015], ["O", 0.0489, 0.0512, 0.8556], ["O", 0.771, 0.4588, 0.811], ["O", 0.0272, 0.5409, 0.7027], ["O", 0.8028, 0.1173, 0.8698], ["O", 0.3577, 0.6688, 0.6479], ["O", 0.2224, 0.2144, 0.9044], ["O", 0.7562, 0.6069, 0.8606], ["O", 0.198, 0.6781, 0.9095], ["Hf", 0.1121, 0.5067, 0.8775], ["O", 0.8607, 0.1625, 0.9622], ["O", 0.4654, 0.1351, 0.9075], ["Hf", 0.4411, 0.9429, 0.7268], ["O", 0.6666, 0.8542, 0.6441], ["Ga", 0.9854, 0.5645, 0.7408], ["O", 0.8229, 0.641, 0.9585], ["O", 0.6521, 0.0377, 0.7368], ["O", 0.4296, 0.8577, 0.7696], ["O", 0.6335, 0.3218, 0.9635], ["O", 0.0257, 0.3373, 0.9066], ["Hf", 0.4112, 0.2705, 0.892], ["Ga", 0.5731, 0.9389, 0.7966], ["O", 0.9484, 0.748, 0.7052], ["O", 0.6443, 0.2767, 0.8584], ["Hf", 0.7221, 0.6456, 0.7255], ["O", 0.8553, 0.1838, 0.646], ["O", 0.7488, 0.8248, 0.7457], ["Ga", 0.6552, 0.2854, 0.7056], ["O", 0.5185, 0.5196, 0.9612], ["O", 0.4842, 0.8906, 0.9008], ["O", 0.8376, 0.0046, 0.6969], ["Hf", 0.1506, 0.1714, 0.6653], ["O", 0.6046, 0.4328, 0.9098], ["O", 0.1096, 0.7419, 0.7537], ["Ga", 0.561, 0.1613, 0.9413], ["O", 0.8134, 0.2795, 0.699], ["O", 0.5294, 0.5381, 0.6464], ["O", 0.6959, 0.8285, 0.9623], ["O", 0.4349, 0.4598, 0.8769], ["O", 0.3078, 0.16, 0.6441], ["O", 0.0835, 0.2622, 0.6964], ["Hf", 0.3647, 0.4061, 0.7799], ["Ga", 0.6803, 0.895, 0.7164], ["Ga", 0.4216, 0.8299, 0.8627], ["O", 0.6112, 0.1307, 0.7975], ["O", 0.1593, 0.8402, 0.6464], ["Ga", 0.6613, 0.4999, 0.6609], ["O", 0.0406, 0.0153, 0.7419], ["O", 0.2211, 0.2548, 0.8087], ["O", 0.1972, 0.0634, 0.6943], ["O", 0.4314, 0.5261, 0.8197], ["O", 0.0025, 0.9713, 0.9636], ["O", 0.4907, 0.1155, 0.7006], ["Ga", 0.0902, 0.1988, 0.733], ["O", 0.255, 0.858, 0.6991], ["Hf", 0.6322, 0.1138, 0.8827], ["O", 0.309, 0.1619, 0.9599], ["Hf", 0.477, 0.1584, 0.8228], ["Hf", 0.0215, 0.68, 0.6719], ["O", 0.1617, 0.325, 0.9617], ["Hf", 0.6705, 0.4259, 0.7747], ["O", 0.4704, 0.0021, 0.6436], ["O", 0.9413, 0.525, 0.8917], ["O", 0.9774, 0.9422, 0.7968], ["O", 0.5683, 0.5223, 0.7578], ["O", 0.1505, 0.3534, 0.8597], ["O", 0.3061, 0.9881, 0.7503], ["Hf", 0.0193, 0.6524, 0.928], ["Ga", 0.6201, 0.5802, 0.8845], ["O", 0.9659, 0.4786, 0.9565], ["Hf", 0.8121, 0.4705, 0.8521], ["Ga", 0.8843, 0.9743, 0.7683], ["Hf", 0.1421, 0.1602, 0.9435], ["O", 0.9666, 0.7864, 0.9137], ["O", 0.9515, 0.046, 0.9152], ["Ga", 0.35, 0.8196, 0.9336], ["O", 0.1507, 0.3321, 0.6449], ["O", 0.2865, 0.9981, 0.8097], ["Ga", 0.3159, 0.3772, 0.8432], ["O", 0.8462, 0.6467, 0.6483], ["O", 0.2624, 0.3161, 0.746], ["Hf", 0.1372, 0.056, 0.8193], ["O", 0.3619, 0.2184, 0.8506], ["O", 0.6534, 0.7151, 0.9123], ["O", 0.4805, 0.9889, 0.9586], ["O", 0.4787, 0.3043, 0.7944], ["Hf", 0.1278, 0.9103, 0.7261], ["O", 0.004, 0.5087, 0.6474], ["O", 0.2328, 0.4998, 0.7896], ["Hf", 0.9786, 0.3516, 0.6758], ["Ga", 0.3454, 0.6402, 0.8168], ["Hf", 0.9989, 0.1652, 0.879], ["Ga", 0.0735, 0.5132, 0.7997], ["Hf", 0.7772, 0.1886, 0.7641], ["O", 0.6518, 0.3418, 0.6467], ["Ga", 0.5397, 0.6846, 0.9446], ["O", 0.6696, 0.2863, 0.7473], ["O", 0.4706, 0.0111, 0.8528], ["O", 0.9874, 0.0191, 0.6447], ["Hf", 0.858, 0.8575, 0.9324], ["O", 0.6283, 0.6917, 0.6949], ["O", 0.5016, 0.814, 0.8265], ["Ga", 0.6558, 0.4837, 0.9467], ["O", 0.3861, 0.695, 0.9565], ["O", 0.2028, 0.7024, 0.8077], ["O", 0.943, 0.1715, 0.7555], ["O", 0.7256, 0.2184, 0.9198], ["Ga", 0.5152, 0.711, 0.6673], ["O", 0.1821, 0.7957, 0.9563], ["O", 0.2959, 0.6446, 0.8579], ["Ga", 0.9058, 0.3027, 0.9372], ["O", 0.9476, 0.4247, 0.7697], ["O", 0.667, 0.4603, 0.6999], ["Hf", 0.339, 0.0155, 0.6682]]}, "definitions": "The barrier for holes is the channel's valence edge less the insulator's, and that for electrons is the insulator's conduction edge less the channel's. By our own rule, the glass's valence edge passes over one filled level for every 20 anions, which in oxides usually puts it 0.2 to 0.7 eV under the highest, and with nitrogen can put it further. Its conduction edge passes over up to as many empty levels that are spread over fewer than ten atoms.", "run_times": ["r²SCAN and HSE06 on the channel's crystal (4 atoms): 11 s on 16 vCPUs (Intel Xeon).", "melt, quench and vibrations of the glass with PET-MAD, 6 runs (110 atoms): 1,076 to 1,685 s each on 4 vCPUs (Intel Xeon).", "r²SCAN relaxation of the glass in the DFT code, 6 runs (110 atoms): 216 to 539 s each on 16 vCPUs (AMD EPYC).", "levels of the glass in the DFT code, once with HSE06 and twice with dielectric-dependent PBE0, 6 runs (110 atoms): 463 to 854 s each on 16 vCPUs (AMD EPYC, Intel Xeon).", "melt and quench of the insulator on the channel with PET-MAD, 10 runs (287 atoms): 1,019 to 2,301 s each on 16 vCPUs (AMD EPYC).", "r²SCAN relaxation of the stack in the DFT code, 10 runs (377 atoms): 368 to 725 s each on 16 vCPUs (AMD EPYC, Intel Xeon)."]}